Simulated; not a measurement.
{"formula": "SrY2O4", "space_group": "Pnma", "property": "point defect", "of": {"defect": "Y on Sr's site"}, "method": {"name": "DD-RSH-CAM supercell at one k-point, with the atoms relaxed from where r²SCAN left them after a search in PBEsol, and corrected for its size, with r²SCAN's changes of energy in a larger supercell of 168 atoms", "program": "VASP 6.6.1, with our DFT code for the band gap and the permittivities, and pydefect 0.10.1 for the correction", "known_error": "This sort of defect wasn't checked systematically, but donors' levels deeper than 0.1 eV were 0.4 eV from measured ones on average, and anion vacancies' 0.2 eV; those tests had no larger supercell and no relaxation in the hybrid."}, "notes": ["Charges from +1 to −1 were calculated, in a supercell of 84 atoms whose images lie 10.1 Å apart. There, at one mean-value k-point, away from Γ, VASP relaxed 19 defect structures with PBEsol, and then, with r²SCAN, the best at each charge that the defect held. A relaxation stops, often at its first step in the second functional, once it is predicted to gain under 4 meV more in the first or 8 meV in the second, and that gain is counted. One that runs out of steps may have up to 50 meV left. The size correction (after Kumagai and Oba) uses a static permittivity of 17 to 22 by axis.", "Only the nearest neighbours are listed, so longer bonds may be left out.", "In our tests on nine oxides of Zn, Cd or main-group metals, DD-RSH-CAM's gap was always wider than the measured one, by 0.7 eV on average. So this gap may be too wide, and levels may lie nearer one edge or both than is given.", "The remaining notes are on the crystal's structure and ground state.", "The gap in r²SCAN is typically 20 to 30% too narrow, by our tests."], "caution": "Some of these results are doubtful; see the notes after them.", "values": {"host_band_gap_eV": 6.81, "stable_charges": [1, 0, -1], "further_charges_may_be_stable": true, "transition_levels": [{"charges": "+1/0", "above_valence_band_eV": 6.07, "below_conduction_band_eV": 0.74}, {"charges": "0/-1", "above_valence_band_eV": 6.34, "below_conduction_band_eV": 0.47}], "capture_of_a_carrier": {"charge_before": 0, "captures": "hole", "zero_phonon_line_eV": 6.07, "relaxation_energy_eV": 1.3, "mean_phonon_energy_meV": 53, "huang_rhys_factor": 24.7, "classical_barrier_to_nonradiative_capture_eV": 4.38, "emission_peak_if_radiative_eV": 4.77, "emission_width_at_300_K_eV": 0.7}}, "structure": {"cell": {"a": 10.072, "b": 3.409, "c": 11.92}, "sites": [["Sr", "4c", 0.2472, 0.25, 0.1496], ["Y", "4c", 0.0769, 0.25, 0.3879], ["Y", "4c", 0.0771, 0.25, 0.8895], ["O", "4c", 0.075, 0.25, 0.5773], ["O", "4c", 0.2886, 0.25, 0.8249], ["O", "4c", 0.3742, 0.25, 0.5199], ["O", "4c", 0.4853, 0.25, 0.2839]], "relaxed_in": "r²SCAN", "starting_structure": "a measured one from the Crystallography Open Database"}, "ground_state": {"method": "r²SCAN", "program": "our DFT code", "energy_above_hull_meV_per_atom": 0, "magnetic_order": "none"}, "notes_on_the_results": {"notes": ["VASP then relaxed the perfect cell and four of the defect's structures in DD-RSH-CAM, on the same lattice. The perfect cell's atoms moved by up to 0.06 Å, which gained 0.20 eV, and the defect's structures were given the same moves beforehand. The valence-band top is the perfect cell's highest level, moved by r²SCAN's step from its k-point to the true top. The gap of 6.81 eV is DD-RSH-CAM's by our DFT code on r²SCAN's structure, plus the 0.08 eV by which relaxing widened it at the cell's k-point. DD-RSH-CAM's share of exact exchange falls from 100% at short range to 26% at long range, which is the inverse of the crystal's electronic permittivity, and is half way between at 0.3 Å.", "With r²SCAN, VASP also relaxed the states that are stable or nearly so in a larger supercell, of 168 atoms whose images lie 14.4 Å apart, and corrected them likewise. That changed their energies by −0.02 eV at +1, −0.03 eV at 0 and 0.00 eV at −1. DD-RSH-CAM wasn't run in that cell, and its energies at those charges are given the same changes.", "As the Fermi level rises through the gap, the defect's charge goes from +1 to 0, then −1. (+1/0) lies 6.07 eV above the valence-band top and 0.74 eV below the conduction-band bottom. (0/−1) lies 6.34 eV above the valence-band top and 0.47 eV below the conduction-band bottom.", "Counting from the valence-band top, the study from r²SCAN's energies, in HSE06's gap of 5.3 eV, has (+1/0) at 4.77 eV. That puts (+1/0) 0.54 eV below HSE06's conduction-band bottom. That study's energy at a charge of 0 isn't plain r²SCAN's, whose self-interaction tends to spread a carrier. The trapped electron's energy is taken from its orbital, as calculated in the same structure without that carrier. Not all of that study's levels are settled.", "At a charge of +1, it has 8 O at 2.35 to 2.87 Å, where Sr had 8 O at 2.59 to 2.88 Å. At a charge of 0, with one unpaired electron and 52% of the atoms' spin on one Y, it has 5 O at 2.35 to 2.53 Å, where Sr had 8 O at 2.59 to 2.88 Å (of which 3 O are now 3.02 to 3.14 Å away), and lies 0.3 Å off the site. At a charge of −1, it has 5 O at 2.35 to 2.79 Å, where Sr had 8 O at 2.59 to 2.88 Å (of which 3 O are now 3.27 to 3.31 Å away), and lies 0.5 Å off the site.", "The defect's own relaxation in DD-RSH-CAM gained 0.02 eV at +1, 0.21 eV at 0 and 0.13 eV at −1. With self-interaction taken out, the study in r²SCAN traps an electron 0.54 eV from the conduction-band bottom, at a charge of 0. Methods can differ by half an eV or more on such a carrier, even on one structure.", "At a charge of 0 the defect can capture a hole from the valence-band top, which frees 6.07 eV. The atoms then move, by 3.7 amu^½ Å in mass-weighted distance, and give 1.30 eV to phonons, so the emission peaks at 4.77 eV. Of that relaxation, 0.38 eV is the correction for the cell's size, mostly for the ions' polarisation beyond it. The motion and its forces are only those within the cell. By the forces that set off that motion, the phonons' mean energy is 53 meV, and so the Huang–Rhys factor is 25. That makes the band 0.62 eV wide at half its height in the cold, and 0.70 eV at 300 K. The two states' parabolas cross 4.4 eV up, which is the classical barrier to capture without light. Any error in DD-RSH-CAM's gap passes into these energies. Stiff modes rule the phonons' mean energy, so the Huang–Rhys factor is a lower bound. This hybrid's light wasn't checked against measurement.", "At a charge of −1 the extra electrons spread widely from each of the search's usual starting structures that settled in PBEsol, whose conduction band lies too low. So four distorted starting structures were relaxed again at a k-point where that band lies 0.69 eV higher. The lowest structure that kept those electrons localised was relaxed in r²SCAN at the usual k-point, and kept them there too.", "No starting structure put a second electron into the first one's distortion, so a state with two may lie lower than any here, which would deepen its level or add one."]}, "run_times": {"this_property": ["Our DFT code, r²SCAN DFPT permittivity and Born charges with their ground state (28 atoms, 24 k-points, further k-points of its own for the field's response): 60 s on 4 vCPUs (Intel Xeon Platinum 8488C).", "Our DFT code, RPA@r²SCAN dielectric matrix at one q-point with its ground state (28 atoms, 3 k-points, 1,708 empty bands, 150 eV screening cutoff): 45 s on 16 vCPUs (AMD EPYC).", "Our DFT code, DD-RSH-CAM single point (28 atoms, 12 k-points): 2.2 min on 16 vCPUs (AMD EPYC).", "Our DFT code, DD-RSH-CAM's screened stand-in single point with band energies (28 atoms, 12 k-points, bands at 5 k-points): 1.7 min on 16 vCPUs (AMD EPYC 9R45).", "Our DFT code, r²SCAN single point (28 atoms, 24 k-points): 5 s on 16 vCPUs (AMD EPYC).", "Our DFT code, HSE06 single point with band energies (28 atoms, 12 k-points, bands at 5 k-points): 2.6 min on 16 vCPUs (AMD EPYC).", "Our DFT code, r²SCAN single point with band energies (28 atoms, 48 k-points, bands at 4 k-points): 25 s on 4 vCPUs (Intel Xeon 6975P-C).", "Our DFT code, r²SCAN DFPT Γ-point phonons, permittivity and Born charges with their ground state (28 atoms, 24 k-points, further k-points of its own for the field's response): 80 s on 16 vCPUs (AMD EPYC).", "pydefect, finite-size charge corrections, 32 runs: 2 to 8 s each on 4 vCPUs, summing to 1.8 min.", "Its runs, timed or not, include those on the perfect crystal, and the semilocal search for the defect's structures."]}}